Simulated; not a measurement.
{"formula": "Ca2NiGa", "space_group": "R3m", "property": "orbital make-up of the electronic states", "method": {"name": "r²SCAN+rVV10, with Löwdin's projections of the states", "program": "our DFT code", "known_error": "In our tests on 61 crystals, our DFT code and VASP agreed within 0.05 eV on a centre and 1 point on a share nine times in ten, but another choice of orbitals often changes a share by 10 to 60% of itself, and typically moves a centre by 0.1 eV, or by 0.3 for an early metal's d and 0.7 for a metal's p."}, "notes": ["Our DFT code projects the states on free atoms' orbitals, made orthogonal by Löwdin's method, and our own script averages over energy, so counts and shares are approximate.", "A shell's centre is the mean energy of the middle 80% of its filled states, over all its element's atoms, and its marks are the means around their 10% and 90% points. Its count includes its share of the bonds, so a formally empty shell has one too.", "Energies are from the Fermi level, and states are counted down to −12 eV, or −17 for Ga 4s and Ga 4p. A shell may have gaps between its marks, so its centre is a mean and needn't be a level. Weight in a distant band can pull a mark far out, and the centre too.", "Densities of states are of both spins, and are converged to about 5%, except beside narrow peaks and in dips. Those at the Fermi level are averaged over about 0.1 eV, so beside a steep edge they take in its tail.", "The rest of the states lies in shells that aren't named, such as most elements' outer s, or in no orbital, as between the atoms. Most metals' empty p shells aren't projected on, so their neighbours' counts and shares take in part of that weight.", "The empty d shell of Ca is projected on for the shares, and not for the counts.", "The d shell of Ca is wide enough to take in part of the neighbours' states, so its weight at the Fermi level can be too high."], "structure": {"cell": {"a": 4.124, "c": 21.864}, "sites": [["Ca", "3a", 0, 0, 0], ["Ca", "3a", 0, 0, 0.1738], ["Ni", "3a", 0, 0, 0.42], ["Ga", "3a", 0, 0, 0.7536]], "relaxed_in": "r²SCAN+rVV10", "starting_structure": "a calculated one from the Alexandria database"}, "values": {"filled_shells": {"Ni 3d": {"electrons_per_atom": 9.0, "centre_eV": -1.74, "lower_mark_eV": -2.5, "upper_mark_eV": -1.0}, "Ga 4s": {"electrons_per_atom": 1.6, "centre_eV": -6.49, "lower_mark_eV": -7.8, "upper_mark_eV": -2.2}, "Ga 4p": {"electrons_per_atom": 3.0, "centre_eV": -2.21, "lower_mark_eV": -3.7, "upper_mark_eV": -0.3}}, "states_at_the_fermi_level_per_eV_per_atom": 0.79, "mean_states_per_eV_per_atom_in_ranges_from_the_fermi_level": {"−1.5 to 0 eV": 0.7, "−0.3 to 0 eV": 0.77, "0 to 0.3 eV": 0.76, "0 to 1.5 eV": 0.74}, "shares_at_the_fermi_level_percent": {"Ga 4p": 34, "Ca 3d": 29, "Ni 3d": 18, "Ga 4s": 2, "the rest": 17}, "states_at_the_fermi_level_per_eV_per_atom_of_its_element": {"Ca 3d": 0.46, "Ni 3d": 0.55, "Ga 4s": 0.053, "Ga 4p": 1.08}}, "ground_state": {"method": "r²SCAN+rVV10", "program": "our DFT code", "energy_above_hull_meV_per_atom": 48, "magnetic_order": "none"}, "notes_on_the_results": {"notes": ["Within 1.5 eV of the Fermi level the density of states, per eV and atom and averaged over about 0.1 eV, is highest (2.74) at the lower end of that range. Within 1.5 eV of the Fermi level it is lowest (0.45) at −1.15 eV."]}, "run_times": {"this_property": ["Our DFT code, r²SCAN+rVV10 single point with density of states, 2 runs (4 atoms, 10×10×10 k-mesh, 19×19×19 k-mesh for the density of states): 26 s each on 16 vCPUs (AMD EPYC).", "Of these, the runs added for the analysis of the shells (methods run: r²SCAN+rVV10) used 6.9 vCPU-minutes.", "Of these, the runs added for the analysis of the Fermi level (methods run: r²SCAN+rVV10) used 6.9 vCPU-minutes.", "A calculation may also rest on runs that weren't added for it."]}}